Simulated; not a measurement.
{"material": "WSSe (S–W–Se from the bottom) on WSSe (Se–W–S from the bottom), parallel, under a vertical pressure of 1 GPa", "series": ["WSSe (S–W–Se from the bottom) on WSSe (Se–W–S from the bottom), parallel: the vertical pressure changes"], "method": "Plane-wave PAW DFT in VASP, with static nuclei and a dipole correction, for a free-standing stack. It's relaxed in r²SCAN+rVV10 at 380 eV and 12×12 k-points, and again in each of rev-vdW-DF2, optB86b-vdW and LDA, on that method's own lattice. The lattice is the lone layer's. HSE06-D3(BJ) gives single points on the r²SCAN+rVV10 structures, at 350 eV and 9×9 k-points. Levels are generalised Kohn–Sham ones, on the mesh and the lines of symmetry, or for HSE06 on its mesh and at the main method's edges and valleys. Spin–orbit coupling is left out unless it's named, and starts with spin were tried in r²SCAN+rVV10. Each layer's type of structure is assumed, and it may never have been made in that form. The whole upper layer is shifted along the cell's long diagonal, and at each shift only its mean place in the plane is held. Each stacking keeps its symmetry, which in the hollows is threefold. Barriers and stresses are read from a Fourier series through those energies and slopes. The pressure is a constant force on the outermost atoms, whose work the energies include. Real bilayers switch by moving their walls, so the barrier gives no coercive field. The FFT grids are set by hand, so that compared runs share them, and VASP warns wherever one is under its accurate size.", "definitions": "In the eclipsed stacking the facing anions lie over each other, and the hollow ones are a third and two thirds of the cell's long diagonal from it. A stacking's letters are its planes' sites from the bottom, with capitals for the anions and a space between layers. Two layers are parallel if the sites run the same way from the first plane of each to its second. The binding energy is against the layers alone on the same lattice, per area of one interface, and a spacing is between the facing planes of atoms. The potential's step is the electrostatic potential in the vacuum above less that below, and so is positive where the dipole points up. An electron's vacuum level is that much higher below than above. The polarisation is the dipole per area, which is ε₀ times the step. The moved electrons are those that cross the middle of a gap as the layers are put together.", "known_errors": ["Against measurements, r²SCAN+rVV10's mean absolute error, as a share of their mean, is 16% for the steps of BN's and four dichalcogenides' parallel stacks of 2 to 6 layers (chiefly Wang et al., arXiv:2108.07659, and Cao et al., arXiv:2407.20303; 14 values, mostly too low; 18% in changes between like cases, with 13 of 16 the right way; mark met); 2.8% for a BN bilayer's steps up to 1.7 GPa (arXiv:2609.30491; 5 values, mostly too high; 13% in changes between like cases, with 10 of 10 the right way; mark met); 6% for the splittings at K between the layers of WSe₂ (2 values; 36% in changes between like cases, with 1 of 1 the right way; mark met); 7% for bilayers' shear modes (10 values, mostly too low; 29% in changes between like cases, with 4 of 4 the right way; mark met); 6% for their breathing modes (7 values, mostly too low; 48% in changes between like cases, with 5 of 5 the right way; mark met); 51% for a shear wall's width in WS₂ (Weston et al., arXiv:1911.12664, who don't define it; 1 value, too high; mark missed); 0.3% for hexagonal layers' lattice constants, against their bulk crystals' (11 values, mostly too high; 2.2% in changes between like cases, with 53 of 53 the right way; mark met); 1.6% for the distances between layers' middles, against their bulk crystals' (13 values, mostly too high; 3.4% in changes between like cases, with 67 of 67 the right way; mark met). The marks are our own, and were set beforehand.", "Barriers and binding energies weren't checked against measurements. In an early sample of these bilayers, the bridge's energy differs from the RPA's by 6% (40 cases, and 30% at worst) in r²SCAN+rVV10, and by 77% (40 cases, mostly above, and 124% at worst) in HSE06-D3(BJ). Neither the RPA nor HSE06-D3(BJ) has its own spacings, on which that energy depends steeply.", "The LDA has no long-range dispersion. Its binding energies in an early sample of bilayers differ from r²SCAN+rVV10's by 34% (144 cases, mostly below, and 50% at worst).", "In an early sample, Quantum ESPRESSO differs from VASP by 7% (47 cases, mostly below, and at worst −9.9 against +1.9 mV) in the step, and 11% (56 cases, mostly below, and 18% at worst) in the bridge's energy. Each such percentage is the sum of the differences' sizes over the sum of the values'. A later case can differ by more than the sample's worst.", "A Janus layer's own step differs between the codes through Quantum ESPRESSO's potentials, which were made for PBE. In one MoSSe layer its step is 11% under VASP's with PseudoDojo's and 5% over with SG15's, while harder potentials move VASP's by under 2%.", "Band edges and gaps weren't checked against measurements. These methods' gaps, HSE06's included, are usually under a free layer's quasiparticle gap."], "layers_from_the_bottom": [{"layer": "WSSe (Se–W–S from the bottom)", "structure": "trigonal prismatic (H)", "r²SCAN+rVV10": {"own_lattice_constant_A": 3.237, "strain_percent": 0.0, "size_of_its_own_step_V": 0.716}}, {"layer": "WSSe (S–W–Se from the bottom)", "structure": "trigonal prismatic (H)", "r²SCAN+rVV10": {"own_lattice_constant_A": 3.237, "strain_percent": 0.0, "size_of_its_own_step_V": 0.716}}], "symmetry": "The two hollow stackings are each other's mirror images, with the same energy and opposite dipoles. So only the first is listed, and the bridge and the eclipsed stacking have no vertical dipole.", "lattice_constant_A": {"r²SCAN+rVV10": 3.237, "rev-vdW-DF2": 3.234, "optB86b-vdW": 3.232, "LDA": 3.191}, "stackings": {"first hollow": {"sites": "AbA BcB", "spacing_A": {"r²SCAN+rVV10": 2.978, "rev-vdW-DF2": 2.898, "optB86b-vdW": 2.913, "LDA": 2.785}, "potential's_step_mV": {"r²SCAN+rVV10": -80.5, "rev-vdW-DF2": -89.8, "optB86b-vdW": -85.7, "LDA": -114.8, "HSE06-D3(BJ)": -73.7}, "upward_force_left_on_the_upper_layer_eV_per_A_per_cell": {"HSE06-D3(BJ)": -0.158}, "electrons_moved_up_1e12_per_cm2": {"r²SCAN+rVV10": [2.65]}, "rise_of_the_mean_potential_at_the_atoms_between_the_layers_mV": {"r²SCAN+rVV10": -79.7, "rev-vdW-DF2": -88.7, "rev-vdW-DF2 with spin–orbit coupling": -88.2, "optB86b-vdW": -84.7, "LDA": -113.2, "HSE06": -73.2}, "shear_mode_of_rigid_layers_per_cm": {"r²SCAN+rVV10": 18.3, "rev-vdW-DF2": 19.3, "optB86b-vdW": 19.0, "LDA": 21.5}, "breathing_mode_of_rigid_layers_per_cm": {"r²SCAN+rVV10": 32.5, "rev-vdW-DF2": 33.3, "optB86b-vdW": 32.7, "LDA": 34.2}, "gap_eV": {"r²SCAN+rVV10": 1.145, "rev-vdW-DF2": 1.007, "rev-vdW-DF2 with spin–orbit coupling": 0.874, "optB86b-vdW": 1.036, "LDA": 0.878, "HSE06": 1.536}, "valence_and_conduction_edges_against_the_vacuum_above_eV": {"r²SCAN+rVV10": [-4.703, -3.558], "rev-vdW-DF2": [-4.702, -3.694], "rev-vdW-DF2 with spin–orbit coupling": [-4.688, -3.814], "optB86b-vdW": [-4.668, -3.632], "LDA": [-4.625, -3.748], "HSE06": [-4.887, -3.35]}, "their_places": {"r²SCAN+rVV10": ["Γ, with 47% and 53% on the layers from the bottom", "K, with 100% and 0% on the layers from the bottom"], "rev-vdW-DF2 with spin–orbit coupling": ["Γ, with 46% and 54% on the layers from the bottom", "0.55 of the way from Γ to K, with 67% and 33% on the layers from the bottom"], "HSE06": ["Γ, with 47% and 53% on the layers from the bottom", "K, with 100% and 0% on the layers from the bottom"]}, "splitting_of_the_top_two_filled_levels_at_K_meV": {"r²SCAN+rVV10": 86.0, "rev-vdW-DF2": 97.0, "rev-vdW-DF2 with spin–orbit coupling": 96.0, "optB86b-vdW": 92.0, "LDA": 125.0, "HSE06": 80.0}}, "bridge": {"sites": "midway between the hollows", "energy_over_the_first_hollow_meV_per_cell": {"r²SCAN+rVV10": 21.07, "LDA": 26.57, "HSE06-D3(BJ)": 33.81}, "spacing_A": {"r²SCAN+rVV10": 3.081, "LDA": 2.912}, "upward_force_left_on_the_upper_layer_eV_per_A_per_cell": {"HSE06-D3(BJ)": -0.149}}, "eclipsed": {"sites": "AbA AbA", "energy_over_the_first_hollow_meV_per_cell": {"r²SCAN+rVV10": 105.52, "optB86b-vdW": 106.12, "LDA": 110.12, "HSE06-D3(BJ)": 166.87}, "spacing_A": {"r²SCAN+rVV10": 3.562, "rev-vdW-DF2": 3.494, "optB86b-vdW": 3.501, "LDA": 3.478}, "upward_force_left_on_the_upper_layer_eV_per_A_per_cell": {"HSE06-D3(BJ)": -0.125}}}, "sliding_between_the_hollows": {"change_in_the_step_from_the_first_to_the_second_mV": {"r²SCAN+rVV10": 161.1, "rev-vdW-DF2": 179.6, "optB86b-vdW": 171.3, "LDA": 229.7, "HSE06-D3(BJ)": 147.4}, "half_the_change_in_polarisation_pC_per_m": {"r²SCAN+rVV10": 0.713, "rev-vdW-DF2": 0.795, "optB86b-vdW": 0.758, "LDA": 1.017, "HSE06-D3(BJ)": 0.653}, "methods_agree_on_that_change's_sign": "yes", "barrier_from_the_lower_hollow_meV_per_cell": {"r²SCAN+rVV10": 21.07, "LDA": 26.57}, "barrier_from_the_lower_hollow_meV_per_A2": {"r²SCAN+rVV10": 2.323, "LDA": 3.013}, "largest_shear_stress_out_of_the_lower_hollow_MPa": {"r²SCAN+rVV10": 627.0, "optB86b-vdW": 664.0, "LDA": 833.0}}, "lone_wall_between_opposite_domains": {"model": "These are worked out from each method's sliding curve and the layer's stiffness, by the continuum Frenkel–Kontorova model of two flat sheets that share the strain, and not from a cell with a wall in it. A shear wall runs along the slip, and a tensile one across it. The width is the slip over its steepest gradient.", "layer's_C11_and_C12_N_per_m": {"r²SCAN+rVV10": [145.4, 30.0], "rev-vdW-DF2": [137.3, 26.4], "optB86b-vdW": [138.3, 26.7], "LDA": [145.8, 27.4]}, "shear_wall's_energy_eV_per_nm": {"r²SCAN+rVV10": 1.14, "rev-vdW-DF2": 1.171, "optB86b-vdW": 1.152, "LDA": 1.305}, "shear_wall's_width_nm": {"r²SCAN+rVV10": 3.68, "rev-vdW-DF2": 3.44, "optB86b-vdW": 3.52, "LDA": 3.23}, "tensile_wall's_energy_eV_per_nm": {"r²SCAN+rVV10": 1.81, "rev-vdW-DF2": 1.843, "optB86b-vdW": 1.813, "LDA": 2.048}, "tensile_wall's_width_nm": {"r²SCAN+rVV10": 5.84, "rev-vdW-DF2": 5.41, "optB86b-vdW": 5.53, "LDA": 5.06}}, "r²SCAN+rVV10_along_the_long_diagonal": {"shift_from_the_eclipsed_stacking_A": [0.0, 0.934, 1.869, 2.336, 2.803], "energy_meV_per_cell": [105.52, 65.1, 0.0, 11.98, 21.07], "spacing_A": [3.562, 3.314, 2.978, 3.031, 3.081], "potential's_step_mV": [0.0, -14.3, -80.5, -52.8, 0.0]}, "r²SCAN+rVV10_structure_in_the_first_hollow": {"cell_A": [[2.803, -1.6183, 0.0], [2.803, 1.6183, 0.0], [0.0, 0.0, 24.0]], "fractional_positions": {"Se": "0.0000 0.0000 0.3035; 0.3333 0.3333 0.6965", "W": "0.3333 0.3333 0.3742; 0.6667 0.6667 0.6257", "S": "0.0000 0.0000 0.4380; 0.3333 0.3333 0.5620"}}, "run_times": ["r²SCAN+rVV10 relaxation in VASP, 7 runs (3 to 6 atoms): 49 to 266 s each on 8 vCPUs (AMD EPYC, Intel Xeon).", "r²SCAN+rVV10 relaxation in VASP, 4 runs (6 atoms): 275 to 345 s each on 16 vCPUs (AMD EPYC, Intel Xeon).", "r²SCAN+rVV10 single point and bands in VASP (6 atoms): 132 s on 16 vCPUs (AMD EPYC).", "r²SCAN+rVV10 single points in VASP (6 atoms): 401 s on 8 vCPUs (Intel Xeon).", "rev-vdW-DF2 relaxation in VASP, 9 runs (3 to 6 atoms): 37 to 333 s each on 8 vCPUs (AMD EPYC).", "rev-vdW-DF2 single point and bands in VASP (6 atoms): 97 s on 8 vCPUs (Intel Xeon).", "rev-vdW-DF2 single point and bands with spin–orbit coupling in VASP (6 atoms): 262 s on 16 vCPUs (AMD EPYC).", "rev-vdW-DF2 single points in VASP (6 atoms): 269 s on 8 vCPUs (AMD EPYC).", "optB86b-vdW relaxation in VASP, 9 runs (3 to 6 atoms): 33 to 369 s each on 8 vCPUs (AMD EPYC, Intel Xeon).", "optB86b-vdW single point and bands in VASP (6 atoms): 97 s on 8 vCPUs (AMD EPYC).", "optB86b-vdW single points in VASP (6 atoms): 244 s on 8 vCPUs (AMD EPYC).", "LDA relaxation in VASP, 9 runs (3 to 6 atoms): 24 to 357 s each on 8 vCPUs (AMD EPYC, Intel Xeon).", "LDA single point and bands in VASP (6 atoms): 83 s on 8 vCPUs (AMD EPYC).", "LDA single points in VASP (6 atoms): 205 s on 8 vCPUs (AMD EPYC).", "HSE06-D3(BJ) single point in VASP, 3 runs (6 atoms): 510 to 945 s each on 32 vCPUs (AMD EPYC, Intel Xeon).", "r²SCAN+rVV10 single points with spin in VASP (6 atoms): 618 s on 8 vCPUs (AMD EPYC).", "r²SCAN+rVV10 single points of the layers, together and alone, in VASP (6 atoms): 187 s on 8 vCPUs (Intel Xeon)."]}